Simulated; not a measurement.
{"formula": "Rb4CoO4", "space_group": "P4_2/nmc", "property": "orbital make-up of the electronic states", "method": {"name": "r²SCAN+U (U = 2.3 eV on Co), with Löwdin's projections of the states", "program": "our DFT code", "known_error": "In our tests on eleven compounds of Cr to Ni, VASP's U, which acts on other orbitals than our DFT code's, gave the d states 1 to 9 points more of the valence edge, in one made the lowest empty state another band's, and moved the d states' centre up by up to 0.4 eV and the anion's p down by up to 0.6 in the five where those were compared, while another choice of orbitals often changes a share by 10 to 60% of itself."}, "notes": ["Our DFT code projects the states on free atoms' orbitals, made orthogonal by Löwdin's method, and our own script averages over energy, so counts and shares are approximate.", "A shell's centre is the mean energy of the middle 80% of its filled states, over all its element's atoms, and its marks are the means around their 10% and 90% points. Its count includes its share of the bonds, so a formally empty shell has one too.", "What a shell has below the lowest energy that is counted, as in the 2s bands of N, O and F, is left out, so its count can be short.", "Energies are from the valence-band top, and states are counted down to −12 eV, or −17 for Rb 4p. A shell may have gaps between its marks, so its centre is a mean and needn't be a level. Weight in a distant band can pull a mark far out, and the centre too.", "The U lowers the filled states of the shell that it acts on and raises the empty ones, so these figures depend on its size.", "The shares of the highest filled and the lowest empty state are means over any states that are degenerate with them. Those within 0.3 eV can differ, since a flatter band nearby can outweigh that state.", "The rest of the states lies in shells that aren't named, such as most elements' outer s, or in no orbital, as between the atoms. Most metals' empty p shells aren't projected on, so their neighbours' counts and shares take in part of that weight.", "These states are calculated without spin–orbit coupling, which would split Rb 4p.", "The remaining notes are on the crystal's structure and ground state.", "In our tests on oxides, the gap in r²SCAN with a U missed measured ones by 0.5 eV on average, and was about as often too wide as too narrow.", "r²SCAN+U can choose the wrong magnetic order, or give one to a crystal that really has none."], "structure": {"origin_choice": 2, "cell": {"a": 7.728, "c": 6.09}, "sites": [["Rb", "8g", 0.25, 0.0324, 0.6176], ["Co", "2a", 0.75, 0.25, 0.75], ["O", "8g", 0.25, 0.558, 0.0782]], "relaxed_in": "r²SCAN+U (U = 2.3 eV on Co)", "starting_structure": "a calculated one from the Alexandria database"}, "values": {"filled_shells": {"Rb 4p": {"electrons_per_atom": 6.0, "centre_eV": -10.37, "lower_mark_eV": -10.9, "upper_mark_eV": -9.9}, "Co 3d": {"electrons_per_atom": 6.7, "centre_eV": -4.67, "lower_mark_eV": -6.0, "upper_mark_eV": -1.2}, "O 2p": {"electrons_per_atom": 5.2, "centre_eV": -1.37, "lower_mark_eV": -3.3, "upper_mark_eV": -0.1}}, "shares_within_0.3_eV_of_the_valence_band_top_percent": {"O 2p": 87, "Co 3d": 8, "the rest": 5}, "shares_within_0.3_eV_of_the_conduction_band_bottom_percent": {"Co 3d": 68, "O 2p": 28, "the rest": 4}, "shares_of_the_highest_filled_state_percent": {"O 2p": 82, "Co 3d": 13, "the rest": 5}, "shares_of_the_lowest_empty_state_percent": {"Co 3d": 69, "O 2p": 25, "the rest": 5}}, "ground_state": {"method": "r²SCAN+U", "program": "our DFT code", "energy_above_hull_meV_per_atom": 23, "magnetic_order": "antiferromagnetic"}, "notes_on_the_results": {"notes": ["The highest energy at which Rb 4p holds most of the states is −9.78 eV, and the next band begins 3.70 eV above that.", "The remaining notes are on the crystal's structure and ground state.", "The crystal lies 23 meV per atom above another structure of this formula, one built by analogy with a form of Rb₄SiO₄, in space group P2_1/c."]}, "run_times": {"this_property": ["Our DFT code, r²SCAN+U single point with density of states (18 atoms, 4×4×4 k-mesh, 441-point k-mesh for the density of states, spin-polarised): 1.8 min on 16 vCPUs (Intel Xeon)."]}}